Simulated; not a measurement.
{"formula": "MgPd14Pt", "space_group": "P4/mmm", "property": "magnetic ground state among collinear orders", "method": {"name": "r²SCAN", "program": "dft", "known_error": "On metals with no moment on V to Ni or in an f shell in our tests, it told rightly whether a magnet has a net moment or is an antiferromagnet in 4 of 7, gave moments to 7 of 18 that have no magnetic order, and made weak magnets' moments several times too large. Its competing phases and elements may have used any of our builds. Put on one zero, their energies agreed within 0.13 meV per atom in nine of ten, but about one magnetic run in fifty ended in another state."}, "notes": ["The moments are spins alone, and a site's is that within a sphere whose radius is about 0.4 of its atom's shortest bond.", "A label such as Pd1 counts that element's sites, in the structure's order.", "The values with spin–orbit coupling rest on a further run, with no atom moved and the spins started along c. All the others leave it out.", "The magnetic orders were compared without spin–orbit coupling, which is strong on Pt, and can change which is lowest."], "caution": "Some of these results are doubtful; see the notes after them.", "values": {"magnetic_order": "ferromagnetic", "kind_of_order_is_decided_in_this_method": true, "net_moment_μB_per_formula_unit": 4.77, "magnetisation_T": 0.23, "site_moments_μB": {"Pd1": 0.33, "Pd2": 0.27, "Pd3": 0.39, "Pd4": 0.31, "Pd5": 0.33, "Pt": 0.41}, "spin_polarisation_at_fermi_level_percent": -49, "with_spin_orbit": {"sizes_of_spin_moments_μB": {"Pd": 0.27, "Pt": 0.31}, "net_spin_moment_μB_per_formula_unit": 3.84}, "without_it_on_the_same_k_points": {"sizes_of_spin_moments_μB": {"Pd": {"from": 0.27, "to": 0.38}, "Pt": 0.4}, "net_spin_moment_μB_per_formula_unit": 4.67}, "list_of_orders": [{"order": "parallel spins", "energy_meV_per_magnetic_atom": 0}, {"order": "no moments", "energy_meV_per_magnetic_atom": 6.0}]}, "structure": {"cell": {"a": 5.52, "c": 7.879}, "sites": [["Mg", "1a", 0, 0, 0], ["Pd", "1b", 0, 0, 0.5], ["Pd", "1d", 0.5, 0.5, 0.5], ["Pd", "2e", 0, 0.5, 0.5], ["Pd", "2f", 0, 0.5, 0], ["Pd", "8r", 0.2499, 0.2499, 0.2489], ["Pt", "1c", 0.5, 0.5, 0]], "relaxed_in": "r²SCAN", "starting_structure": "a calculated one from the Alexandria database"}, "ground_state": {"method": "r²SCAN", "program": "dft", "energy_above_hull_meV_per_atom": 9}, "notes_on_the_results": {"notes": ["By their coarse meshes of k-points, the list's energies can be several meV off.", "The polarisation is averaged over about 0.1 eV, and is negative since it favours the minority spin.", "DFT often gives a metal weak moments that the real one lacks, so this one's may not be real.", "This is the lowest state found from 13 collinear starts. The list's distances and energies, per Pd or Pt atom, are from rougher runs with fewer k-points, on the structure relaxed from parallel spins. With the two compared states relaxed and with the full k-points, the best other state lies 4.7 meV per Pd or Pt atom higher."]}}